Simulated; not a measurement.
{"formula": "IrPTe", "space_group": "P2_13", "property": "dielectric response", "method": {"name": "r²SCAN perturbation theory, at 0 K", "program": "dft", "known_error": "In our tests against measurements, in r²SCAN, electronic permittivities over 5, in transition metals' compounds, were typically 16% too high (12 crystals), and static ones from 20 to 40 were 16% off (20, mostly measured at room temperature)."}, "notes": ["In our tests on crystals that have gaps under 1.5 eV and no Pb or Bi, the electronic permittivity was up to 40% off.", "The indices and the reflectance, at normal incidence, hold well below the gap and above the vibrations, and the polarisability is by Clausius and Mossotti's relation.", "Tensors have x along a and y in the plane of a and b, and a Born tensor is that of the atom at its site's listed position, with a row for each direction of the field.", "The listed frequencies are harmonic, at Γ and transverse, with each degenerate set given once. Stability away from Γ wasn't calculated.", "The static permittivity is for a cell that keeps its shape, so it leaves out any part from a piezoelectric strain.", "The values leave out spin–orbit coupling."], "caution": "The crystal's structure or ground state is in some doubt; see the notes after the results.", "structure": {"cell": {"a": 6.063}, "sites": [["Ir", "4a", 0.2702, 0.2702, 0.2702], ["P", "4a", 0.8686, 0.8686, 0.8686], ["Te", "4a", 0.6294, 0.6294, 0.6294]], "relaxed_in": "r²SCAN", "starting_structure": "a calculated one from the Alexandria database"}, "values": {"static_permittivity": 20.6, "electronic_permittivity": 16.2, "ionic_permittivity": 4.42, "refractive_index": 4.02, "principal_refractive_indices": [4.022, 4.022, 4.022], "birefringence": 0.0, "reflectance_below_the_gap": 0.362, "electronic_polarisability_Å3_per_formula_unit": 11.1, "static_permittivity_tensor": [[20.6, 0, 0], [0, 20.6, 0], [0, 0, 20.6]], "electronic_permittivity_tensor": [[16.2, 0, 0], [0, 16.2, 0], [0, 0, 16.2]], "born_charges_e": [{"site": "Ir", "mean": -4.48, "tensor": [[-4.48, -0.42, -0.7], [-0.7, -4.48, -0.42], [-0.42, -0.7, -4.48]]}, {"site": "P", "mean": 2.57, "tensor": [[2.57, 0.16, 0.35], [0.35, 2.57, 0.16], [0.16, 0.35, 2.57]]}, {"site": "Te", "mean": 1.91, "tensor": [[1.91, 0.19, 0.23], [0.23, 1.91, 0.19], [0.19, 0.23, 1.91]]}], "infrared_active_frequencies_cm-1": [119, 158, 175, 199, 209, 343, 369, 384], "permittivity_that_each_adds": [0.14, 0.24, 0.82, 0.84, 0.65, 1.07, 0.37, 0.29], "other_optical_frequencies_cm-1": [111, 129, 171, 194, 335, 362], "highest_polar_longitudinal_frequency_cm-1": 390}, "ground_state": {"method": "r²SCAN", "program": "dft", "energy_above_hull_meV_per_atom": 7, "magnetic_order": "none"}, "notes_on_the_results": {"notes": ["Of the 4.42 that the ions add to the mean permittivity, 1.07 comes from the vibration at 343 cm⁻¹ (kinetic energy 93% P), 0.84 from that at 199 cm⁻¹ (71% Te and 28% Ir) and 0.82 from that at 175 cm⁻¹ (80% Te and 18% Ir). The lowest vibration that adds 0.1 or more is at 119 cm⁻¹ (65% Ir and 31% Te), and adds 0.14. The polar vibrations' mean frequency, weighted by what each adds and taken over inverse squares, is 214 cm⁻¹.", "The lowest optical vibration's kinetic energy is 56% Ir and 41% Te, and the highest one's 92% P.", "The remaining notes are on the crystal's structure and ground state.", "Learned potentials relaxed some other structures of this formula and put them higher, and DFT didn't calculate them, so one may still be lower.", "Without spin–orbit coupling, a narrow gap in r²SCAN of a compound of Sb, Te, Hg or Tl can be too wide as well as too narrow."]}, "run_times": {"this_property": ["r²SCAN DFPT Γ-point phonons, permittivity and Born charges with their ground state (12 atoms, 5×5×5 k-mesh, 10×10×10 k-mesh for the field's response in a reduced basis): 6.5 min on 16 vCPUs (Intel Xeon)."]}}